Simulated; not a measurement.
{"formula": "LaAgOTe", "space_group": "P4/nmm", "property": "point defect", "of": {"defect": "O on Te's site"}, "method": {"name": "HSE06 supercell at one k-point, with the atoms held where r²SCAN left them after a search in PBEsol, and corrected for its size", "program": "VASP 6.6.1, with our DFT code for the band gap and the permittivities, and pydefect 0.10.1 for the correction"}, "notes": ["Charges from +2 to −4 were calculated, in a supercell of 48 atoms whose images lie 9.5 Å apart. There, at one mean-value k-point, away from Γ, VASP relaxed 29 defect structures with PBEsol, and then, with r²SCAN, the best at each charge that the defect held. A relaxation stops, often at its first step in the second functional, once it is predicted to gain under 4 meV more in the first or 8 meV in the second, and that gain is counted. One that runs out of steps may have up to 50 meV left. The size correction (after Kumagai and Oba) uses a static permittivity of 17 to 21 by axis.", "An electron that might trap itself beside it wasn't sought. Only the nearest neighbours are listed, so longer bonds may be left out.", "The remaining notes are on the crystal's structure and ground state.", "r²SCAN puts Cu's and Ag's filled d levels too high, so such a compound's gap is typically 0.6 to 1.1 eV too narrow, and can close.", "With spin–orbit coupling a gap in r²SCAN is usually too narrow, so it needn't be nearer the real one than the gap without."], "caution": "Some of these results are doubtful; see the notes after them.", "values": {"host_band_gap_eV": 2.4, "stable_charges": [0, -2, -3, -4], "transition_levels": [{"charges": "0/-2", "above_valence_band_eV": 0.91, "below_conduction_band_eV": 1.48}, {"charges": "-2/-3", "above_valence_band_eV": 2.27, "below_conduction_band_eV": 0.13}, {"charges": "-3/-4", "above_valence_band_eV": 2.33, "below_conduction_band_eV": 0.07}]}, "structure": {"origin_choice": 2, "cell": {"a": 4.236, "c": 9.983}, "sites": [["Ag", "2a", 0.75, 0.25, 0], ["La", "2c", 0.25, 0.25, 0.3838], ["O", "2b", 0.75, 0.25, 0.5], ["Te", "2c", 0.25, 0.25, 0.802]], "relaxed_in": "r²SCAN", "starting_structure": "a calculated one, made by putting other elements into a structure from the Materials Project or the Crystallography Open Database and relaxing it with the learned potential PET-OMat"}, "ground_state": {"method": "r²SCAN", "program": "our DFT code", "energy_above_hull_meV_per_atom": 0, "magnetic_order": "none"}, "notes_on_the_results": {"notes": ["VASP then ran HSE06 on five of the defect's structures and on the perfect cell, with the atoms held. Those are the states that were stable in r²SCAN or might become so, and the hybrid hasn't tested any other charge. The valence-band top is the perfect cell's highest level, moved by r²SCAN's step from its k-point to the true top, and the gap of 2.4 eV is HSE06's by our DFT code. These values leave out spin–orbit coupling, which narrows the ground state's gap by 0.23 eV.", "As the Fermi level rises through the gap, the defect's charge goes from 0 to −2, then −3, then −4. (0/−2) lies 0.91 eV above the valence-band top and 1.48 eV below the conduction-band bottom. It takes more than one electron at once (negative U), and there the charge −1 lies 0.40 eV higher. (−2/−3) lies 2.27 eV above the valence-band top and 0.13 eV below the conduction-band bottom. (−3/−4) lies 2.33 eV above the valence-band top and 0.07 eV below the conduction-band bottom. No positive state was found to be stable in the gap.", "Counting from the valence-band top, the study from r²SCAN's energies, in the same gap, has (0/−2) at 0.80 eV; (−2/−3) at 2.20 eV; (−3/−4) at 2.24 eV.", "At a charge of 0, it has 1 Ag at 2.25 Å and 2 La at 2.33 Å, where Te had 4 Ag at 2.90 Å and 4 La at 3.52 Å (of which 3 Ag are now 3.68 to 4.33 Å away and 2 La are now 4.18 Å away), and lies 1.4 Å off the site. At a charge of −2, it has 1 Ag at 2.08 Å, 5 La at 2.40 to 3.61 Å and 1 O at 2.45 Å, where Te had 4 Ag at 2.90 Å and 4 La at 3.52 Å (of which 3 Ag are now 3.92 to 4.66 Å away), and lies 1.8 Å off the site, and 2 Ag atoms have moved 2.7 to 3.0 Å towards the defect's site. At a charge of −3, with one unpaired electron and 53% of the atoms' spin on three Ag, one La and one Te, it has 1 Ag at 2.09 Å, 5 La at 2.35 to 3.65 Å and 1 O at 2.41 Å, where Te had 4 Ag at 2.90 Å and 4 La at 3.52 Å (of which 3 Ag are now 3.72 to 4.68 Å away), and lies 1.8 Å off the site, and 2 Ag atoms have moved 2.8 to 3.1 Å towards the defect's site. At a charge of −4, it has 1 Ag at 2.14 Å, 5 La at 2.34 to 3.64 Å and 1 O at 2.42 Å, where Te had 4 Ag at 2.90 Å and 4 La at 3.52 Å (of which 3 Ag are now 3.72 to 4.71 Å away), and lies 1.7 Å off the site, and 2 Ag atoms have moved 2.0 to 2.5 Å towards the defect's site.", "Much of the conduction-band bottom lies on La, whose 4f levels r²SCAN misplaces, so the defect's levels are less sure than usual. That near the conduction-band bottom, and at so high a charge, (−2/−3) and (−3/−4) may not lie in the gap at all, given the error of the correction for the cell's size.", "The charge −3 is stable by only 0.03 eV, which is within this method's error, so it may not be stable at all."], "on_the_method": {"known_error": "This sort of defect wasn't checked systematically, but donors' levels deeper than 0.1 eV were 0.3 eV from measured ones on average, and anion vacancies' 0.5 eV."}}, "run_times": {"this_property": ["Our DFT code, r²SCAN single point (8 atoms, 64 k-points): 4 s on 4 vCPUs (AMD EPYC).", "Our DFT code, HSE06 single point with band energies (8 atoms, 64 k-points, bands at 2 k-points): 66 s on 16 vCPUs (Intel Xeon).", "Our DFT code, r²SCAN single point with band energies (8 atoms, 147 k-points, bands at 4 k-points): 6 s on 4 vCPUs (AMD EPYC).", "Our DFT code, r²SCAN DFPT Γ-point phonons, permittivity and Born charges with their ground state (8 atoms, 100 k-points, further k-points of its own for the field's response): 32 s on 16 vCPUs (AMD EPYC).", "pydefect, finite-size charge corrections, 34 runs: 2 to 4 s each on 4 vCPUs, summing to 80 s.", "Its runs, timed or not, include those on the perfect crystal, and the semilocal search for the defect's structures."]}}